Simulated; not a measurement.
{"series": "RuCp2* + O* → Ru(cyclo[CCHCHCHCH])(Cp)* + OH* (Cp is cyclopentadienyl, C5H5) on Ru(10-15)", "what_changes": "the layer that covers the face", "about": "These values are gathered from the members' own records, and the series may have further members that aren't given here. A pair of members is compared in the methods that have both. The methods disagree on it if two put it in opposite orders, each by more than any stated margin, and it's otherwise too close to tell if one is within that margin. Signs are counted likewise. A percentage is null where the mean size is within the margin. Agreement between methods doesn't show that they're right.", "quantities": [{"quantity": "the top above the reactants, in eV", "methods_and_checks": ["Plane-wave PAW DFT. rev-vdW-DF2 made the structures and vibrations, from starts that learned potentials proposed, and r²SCAN+rVV10, optB88-vdW and RPBE are single points on those structures. optB88-vdW is close kin to rev-vdW-DF2, so their agreement shows little. RPBE has no dispersion, so it binds large fragments too weakly, to the slab and to each other. A star marks what is adsorbed. Energies are electronic, with no zero-point energy unless they say so. PET-MAD ran with D3 dispersion. A covered cell keeps its whole layer, and no barrier to getting through that is counted. Against 15 barriers of small molecules on Ru, Rh, Ir and NiAl, derived from measurements (three are those of functionals that match molecular beams, one of them RPBE), the mean absolute error was 0.41 eV (46% of the mean size) in rev-vdW-DF2, 0.50 (55%) in r²SCAN+rVV10, 0.35 (39%) in optB88-vdW and 0.16 (18%) in RPBE. On average rev-vdW-DF2 put the 7 from the gas 0.56 eV (77%) too low, the 5 splittings on the surface 0.29 eV (31%) too low and the 3 recombinations 0.28 eV (22%) too high. In rev-vdW-DF2, 29 differences between them of over 0.2 eV (0.87 on average) were 58% off, and 86% had the right sign. So rev-vdW-DF2 missed our pass mark (0.2 eV and 25%, with differences under 50% off and 85% right in sign). RPBE met it. Trends between faces are barely tested. No measured case had a halogen, a precursor or a large ligand, or was on Mo or a silicide. That check is of clean faces. Among spectators only two values were checked, water's binding among O on Ru and CO's barrier to burning among O on Rh (with 0.44 of a layer, against the measured 0.5), and the mean absolute error was 0.18 eV (20% of the mean size) in rev-vdW-DF2, 0.33 (37%) in r²SCAN+rVV10, 0.18 (21%) in optB88-vdW and 0.27 (30%) in RPBE. These are too few for a pass."], "members": [{"member": "none", "rev-vdW-DF2": 1.07, "r²SCAN+rVV10": 1.11, "optB88-vdW": 1.2, "RPBE": 1.23}, {"member": "O*, 15 in the cell, or 8.9 a nm²", "note": "Its own record lists doubts. ", "rev-vdW-DF2": 1.47, "r²SCAN+rVV10": 1.92, "optB88-vdW": 1.52, "RPBE": 1.03}], "agreement": {"margin": 0.05, "all methods but RPBE": {"on_each_member's_sign": {"agree": 2, "disagree": 0}, "on_each_pair's_order": {"agree": 1, "disagree": 0}}, "all methods": {"on_each_member's_sign": {"agree": 2, "disagree": 0}, "on_each_pair's_order": {"agree": 0, "disagree": 1}}, "r²SCAN+rVV10 against rev-vdW-DF2": {"on_each_member's_sign": {"agree": 2, "disagree": 0}, "on_each_pair's_order": {"agree": 1, "disagree": 0}, "mean_difference": 0.245, "mean_absolute_difference_as_percent_of_the_mean_size": 19.3, "mean_absolute_difference_in_changes_between_members_as_percent_of_their_mean_size": 102.5}, "optB88-vdW against rev-vdW-DF2": {"on_each_member's_sign": {"agree": 2, "disagree": 0}, "on_each_pair's_order": {"agree": 1, "disagree": 0}, "mean_difference": 0.09, "mean_absolute_difference_as_percent_of_the_mean_size": 7.1, "mean_absolute_difference_in_changes_between_members_as_percent_of_their_mean_size": 20.0}, "RPBE against rev-vdW-DF2": {"on_each_member's_sign": {"agree": 2, "disagree": 0}, "on_each_pair's_order": {"agree": 0, "disagree": 1}, "mean_difference": -0.14, "mean_absolute_difference_as_percent_of_the_mean_size": 23.6, "mean_absolute_difference_in_changes_between_members_as_percent_of_their_mean_size": 150.0}}}]}